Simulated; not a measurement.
{"formula": "Ca8LaPt6", "space_group": "R-3", "property": "relaxed structure and formation energy", "method": {"name": "r²SCAN", "program": "our DFT code", "known_error": "On alloys and other crystals with few anions or none in our tests, it missed measured formation enthalpies by 0.05 eV per atom and volumes by 1.5% on average. Its competing phases and elements may have used any of our builds. Put on one zero, their energies agreed within 0.13 meV per atom in nine of ten, but about one magnetic run in fifty ended in another state."}, "notes": ["A learned potential took the relaxation's first steps, and DFT finished it. No distortion of lower symmetry was looked for, except any that an order of spins or orbitals brings, so the crystal may be unstable against one.", "The values with spin–orbit coupling rest on a further run, with no atom moved. All the others leave it out. In our tests on six compounds, our DFT code and VASP differed by 0.01 eV per atom on average in the coupling's effect on the formation energy.", "The hull is built from a list of measured and predicted phases of these elements, in the same method. Most of those were relaxed by a learned potential and then loosely by DFT, which in a few left the potential's cell as it was.", "In our tests the cohesive energies of 22 transition metals missed by 0.4 eV per atom on average, and a compound carries its elements' errors in proportion.", "The states at the Fermi level are averaged over about 0.1 eV.", "A label such as Ca1 counts that element's sites, in the structure's order.", "The formation energy is relative to fcc Ca, double hcp La and fcc Pt.", "Our list of phases has no other structure of this formula, so none was compared."], "values": {"formation_energy_eV_per_atom": -0.907, "energy_above_hull_meV_per_atom": 35, "cohesive_energy_eV_per_atom": 4.55, "band_gap_eV": 0.0, "states_at_fermi_level_per_eV_per_atom": 0.35, "unenhanced_sommerfeld_coefficient_mJ_per_K2_per_mol_of_atoms": 0.82, "density_g_per_cm3": 7.07, "volume_Å3_per_atom": 25.51, "magnetic_order": "none", "formation_energy_with_spin_orbit_eV_per_atom": -0.865, "band_gap_with_spin_orbit_eV": 0.0, "states_at_fermi_level_with_spin_orbit_per_eV_per_atom": 0.35, "dimensions_of_bonding": 3, "is_polar": false, "nearest_neighbours_Å": {"La–Pt": 2.95, "Ca–Pt": 2.96}, "neighbours": {"Ca1": "6 Pt (3 at 3.00 and 3 at 3.09 Å) and 6 Ca (3 at 3.45 and 3 at 3.46 Å)", "Ca2": "5 Pt at 2.96 to 3.11 Å, 5 Ca (1 at 3.45, 1 at 3.46 and 3 at 3.47 Å) and 1 La at 3.61 Å", "La": "6 Pt at 2.95 Å and 6 Ca at 3.61 Å", "Pt": "1 La at 2.95 Å, 7 Ca at 2.96 to 3.11 Å and 2 Pt at 3.43 Å"}, "lowest_mixture_of_other_formulas": [{"formula": "Ca3Pt2", "space_group": "R-3", "share_of_atoms": 0.567, "formation_energy_eV_per_atom": -0.911, "structure_is_from": "the Materials Project"}, {"formula": "Ca3La2Pt4", "space_group": "P2_1/c", "share_of_atoms": 0.3, "formation_energy_eV_per_atom": -1.076, "structure_is_from": "Alexandria"}, {"formula": "Ca7Pt3", "space_group": "Pnma", "share_of_atoms": 0.133, "formation_energy_eV_per_atom": -0.769, "structure_is_by_analogy": true}], "energy_above_that_mixture_meV_per_atom": 35}, "structure": {"cell": {"a": 8.509, "c": 18.308}, "sites": [["Ca", "6c", 0, 0, 0.3387], ["Ca", "18f", 0.01, 0.3219, 0.2209], ["La", "3a", 0, 0, 0], ["Pt", "18f", 0.0021, 0.3272, 0.0552]], "relaxed_in": "r²SCAN", "before_relaxation": {"source": "a calculated one from the Alexandria database", "space_group": "R-3", "cell": {"a": 8.571, "c": 18.374}, "sites": [["Ca", "6c", 0, 0, 0.3385], ["Ca", "18f", 0.01, 0.3223, 0.221], ["La", "3a", 0, 0, 0], ["Pt", "18f", 0.002, 0.3263, 0.0553]]}}, "notes_on_the_results": {"notes": ["The relaxed crystal is itself among the listed phases, one from Alexandria.", "No lower state came from starting with parallel spins."]}, "run_times": {"relaxation_and_ground_state": ["The learned potential PET-MAD, first guess at the structure, which DFT may not use (15 atoms): 13 s on 4 vCPUs (AMD EPYC).", "Our DFT code, r²SCAN single point, 4 runs (15 atoms): from 9 s (80 k-points, light settings) to 30 s (80 k-points, spin-polarised, light settings) on 4 vCPUs, summing to 77 s.", "Our DFT code, r²SCAN single point (15 atoms, 324 k-points): 10 s on 16 vCPUs (AMD EPYC 9R45).", "Our DFT code, r²SCAN relaxation (15 atoms, 98 k-points, 4 steps): 27 s on 4 vCPUs (Intel Xeon Platinum 8488C).", "Our DFT code, r²SCAN single point with band energies (15 atoms, 5×5×5 k-mesh, bands at 112 k-points): 1.9 min on 4 vCPUs (Intel Xeon Platinum 8375C).", "Our DFT code, r²SCAN single point with density of states (15 atoms, 4×4×4 k-mesh, 8×8×8 k-mesh for the density of states): 30 s on 4 vCPUs (Intel Xeon 6975P-C).", "Our DFT code, r²SCAN+SOC single point with density of states (15 atoms, 4×4×4 k-mesh, 8×8×8 k-mesh for the density of states): 71 s on 16 vCPUs (Intel Xeon).", "Together these used 39 vCPU-minutes."]}}